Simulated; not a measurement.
{"formula": "Zr2Co3Ru", "space_group": "P6_3/mmc", "property": "magnetic ground state among collinear orders", "method": {"name": "r²SCAN", "program": "dft", "known_error": "On metals of V to Ni other than oxides and halides in our tests, it told rightly whether a magnet has a net moment or is an antiferromagnet in 82 of 96, made strong magnets' net moments 14% too large on average, and gave moments to 13 of 22 that have no magnetic order. Its competing phases and elements may have used any of our builds. Put on one zero, their energies agreed within 0.13 meV per atom in nine of ten, but about one magnetic run in fifty ended in another state."}, "notes": ["The moments are spins alone, and a site's is that within a sphere whose radius is about 0.4 of its atom's shortest bond.", "r²SCAN puts the magnetic metals Cr, Fe and Co too low in energy beside many of their compounds, so one that has been made can seem unstable, most of all where that element is among its competing phases.", "Plain r²SCAN's moments in the antiferromagnetic metals that we tested were about right where the measured ones are large, but 1 to 2 μB too high where those are about 2 μB or less. Plain r²SCAN also gives moments, small or large, to many metals that have no magnetic order."], "caution": "Some of these results are doubtful; see the notes after them.", "values": {"magnetic_order": "antiferromagnetic", "kind_of_order_is_decided_in_this_method": false, "net_moment_μB_per_formula_unit": 0.0, "site_moments_μB": {"Zr": [0.26, -0.26, 0.14, -0.14], "Co": [1.54, -1.54], "Ru": [0.08, -0.08, 0.0]}, "list_of_orders": [{"order": "the ground state's order (spins opposed in none of the Co–Co pairs at 2.47 Å and half at 4.54 Å)", "energy_meV_per_magnetic_atom": -1.5}, {"order": "parallel spins", "energy_meV_per_magnetic_atom": 0}, {"order": "spins opposed in none of the Co–Co pairs at 2.47 Å and all at 4.54 Å", "energy_meV_per_magnetic_atom": 4.0}, {"order": "spins opposed in 2/3 of the Co–Co pairs at 2.47 Å and 1/3 at 4.54 Å", "energy_meV_per_magnetic_atom": 22}]}, "structure": {"cell": {"a": 4.847, "c": 8.613}, "sites": [["Zr", "4f", "1/3", "2/3", 0.0718], ["Co", "6h", 0.8297, 0.6594, 0.25], ["Ru", "2a", 0, 0, 0]], "relaxed_in": "r²SCAN", "starting_structure": "a calculated one from the Alexandria database"}, "ground_state": {"method": "r²SCAN", "program": "dft", "energy_above_hull_meV_per_atom": 112}, "notes_on_the_results": {"notes": ["By their coarse meshes of k-points, the list's energies can be several meV off.", "Another structure of this formula, one built by analogy with a form of Zr₂FeCo₃, in space group R-3m, lies 13 meV per atom below the crystal.", "The magnetic order is undecided, since the lowest states are too close to rank with confidence. One of them has a net moment of 3.2 μB per formula unit, and the values are for another. Spins are parallel out to 4.20 Å, and opposed in half of the Co–Co pairs at 4.54 Å and in none at 4.85 Å. The spins form (001) layers 4.3 Å apart, two up and two down.", "This is the lowest state found from 15 collinear starts. The list's distances and energies, per Co, are from rougher runs with fewer k-points, on the structure relaxed from parallel spins. With the two compared states relaxed and with the full k-points, this state lies 2.5 meV per Co below parallel spins. The list leaves out further states, from +31 up.", "In its magnetic order, a distortion shifts atoms by up to 0.02 Å, which is averaged out in the structure that is given."]}}